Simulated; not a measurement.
{"film": "amorphous In–Zn oxide (In:Zn = 1:3)", "defect": "two H in an oxygen vacancy", "method": "Plane-wave PAW DFT in VASP 6.6.1, with the potentials In_d, Ga_d_GW, Zn, O and H, at 450 eV, in a periodic amorphous cell of about 72 metal atoms, made self-consistent at the one k-point (¼, ¼, ¼). Each run begins with a rough one in PBEsol, which in a charged cell gives a BRMIX warning, as it starts from neutral atoms. Every run is a single point at a structure that r²SCAN relaxed in our DFT code, in a cell that a learned potential had quenched. A defect's structure is a minimum from a search about one site. It needn't be the lowest there, nor its charge the stable one. The cell has one defect for about 100 O, and a uniform background cancels any charge. Its O are matched to the perfect film's by the least movement, which also names any vacant site, and a distance from the defect is from the nearest of that site and its H. r²SCAN and LAK are meta-GGAs, and HSE06 is a screened hybrid. A quadrupole coupling, as NMR sees it, is C_Q = eQV_zz/h, where V_zz is the largest principal value in size of the electric field gradient at the nucleus, with the atoms at rest and no spin. η is that tensor's asymmetry, from 0 to 1, and near 1 the sign of C_Q means little. Q is 2.85783 for ²H, −25.58 for ¹⁷O, 772 for ¹¹⁵In, 107 for ⁷¹Ga and 122 for ⁶⁷Zn, in mb (Pyykkö, Mol. Phys. 116, 1328, 2018), the last good to 8%. The cores are frozen, so their polarisation is left out. The atoms described are any H, any hydroxyl's O, the nearest metal to any H on metal and, where electrons are trapped, the nearby metal or pair of metals whose spheres gain most s electrons in r²SCAN. Beside an H, those must also match the metals that hold the electrons in our DFT code. If that leaves no O or no metal, the most changed one is added, which is that within 4 Å whose 1s level the defect moves most, up or down. In, Ga and Zn count as bonded to O within 2.65, 2.35 and 2.5 Å, and to H within 2.45, 2.2 and 2.25, and H to O within 1.3.", "film's_making": "The film is modelled by 7 cubic, periodic and stoichiometric cells of 153 atoms, with no surface and no hydrogen of their own. A learned potential cooled each from a melt, at 30 K/ps from 1,900 to 700 K, at no pressure. Most compositions were cooled more slowly, but those like this one then tend to crystallise. 3 more of this film's cells were dropped for beginning to crystallise. r²SCAN relaxed the cells to zero pressure, though a cube keeps a shear stress of about 1 GPa, and aged them: it put a vacancy (neutral, and +2) or a proton at each O, or a hydride beside each metal atom, relaxed, undid that and relaxed again, and kept any form that was over 0.04 eV lower with no O–O or metal–metal bond. A wider search can still find lower ones. A sputtered or ALD film isn't made so, and its structure may differ.", "known_errors": "Against PySCF's r²SCAN with all electrons in 11 small molecules, the gradients at In, Ga and Zn were on average 10 to 12% too small with the usual potentials, and 2 to 4% with semicore ones, which free the next s and p shells. With either they were about 4% too small at O, and 3% too large at H. In four cells of amorphous InGaZnO₄, semicore potentials raised In's by 10%, Ga's by 9% and Zn's by 4%. No value here is corrected for that. In five defects' cells with the usual potentials, a cutoff of 600 eV or four k-points moved an element's in r²SCAN by under 1% on average. No larger cell was tried, and no second code has repeated a film.", "lab_check": "Against seven measured couplings of Zn, Ga and O in crystalline oxides and hydroxides, r²SCAN's median miss was 20%, which misses our bar of 15%, LAK's 20% and HSE06's 18%. r²SCAN's were 20 to 26% too small at three Ga, 43% at the one Zn, and up to 17% too large at three O. With semicore potentials, which we tried afterwards, its median miss was 18%. We found none at In or H, or in a film.", "series": "Quadrupole couplings: pairs of H in oxygen vacancies in amorphous In–Zn oxide (In:Zn = 1:3)", "cell": {"name": "cell 1, site 129", "atoms_with_no_defect": "In18 Zn54 O81", "side_Å": 12.35, "film's_density_g/cm³": 6.03}, "charge": "0", "hydrogen_is": "two H on metals", "metals_about_the_vacant_site_in_the_perfect_film": "In3Zn", "atoms_within_4_Å_of_the_defect_or_described_below,_by_their_numbers_in_this_cell,_xyz_in_Å": "the vacant site: -0.37 0.61 -1.03; H 152: 0.00 0.00 0.00; H 153: -0.37 1.19 -1.68; Zn 24: -1.34 0.61 0.87; In 17: -0.28 0.09 -3.06; In 6: 1.68 0.55 -0.35; In 8: -1.91 2.59 -1.76; O 136: -1.13 2.57 0.23; O 132: -2.39 0.95 -3.08; O 78: -0.41 -0.04 2.48; O 120: 1.87 -1.61 0.60; O 80: -0.48 3.37 -3.14; O 143: -1.49 -1.86 -1.16; O 140: 1.87 2.57 -1.33; O 119: 1.72 -0.50 -2.30; In 1: 0.38 -2.74 -0.28; Zn 71: -2.93 -0.47 -1.68; O 74: 1.65 1.93 1.44; Zn 18: 0.77 3.22 0.17; Zn 64: 1.54 -0.88 2.40; O 111: -3.10 0.11 0.20; O 98: -0.97 -2.66 1.43; O 142: 0.61 0.94 -4.72; Zn 54: 1.37 3.90 -2.67; Zn 39: 0.43 1.66 2.97; Zn 49: -0.39 2.63 -5.00; Zn 48: -2.63 -2.53 0.29; O 106: -1.23 -1.52 -4.10; O 134: 3.76 0.75 -0.42; O 113: -3.98 2.79 -1.39; Zn 29: -1.15 -2.91 -2.76", "nuclei": [{"nucleus": "²H of atom 152", "is": "an H on metal", "neighbours_(and_how_many_O_each_metal_has)": "Zn at 1.71 Å (3 O), In at 1.80 Å (5 O); nearest O at 2.51 and 2.54 Å; H at 2.09 Å", "C_Q_MHz": {"r²SCAN": 0.07, "LAK": 0.072, "HSE06": 0.073}, "η": {"r²SCAN": 0.24, "LAK": 0.24, "HSE06": 0.25}}, {"nucleus": "²H of atom 153", "is": "an H on metal", "neighbours_(and_how_many_O_each_metal_has)": "In at 1.77 Å (4 O), In at 2.08 Å (5 O); nearest O at 2.47 and 2.48 Å; H at 2.09 Å", "C_Q_MHz": {"r²SCAN": 0.05, "LAK": 0.053, "HSE06": 0.051}, "η": {"r²SCAN": 0.67, "LAK": 0.68, "HSE06": 0.66}}, {"nucleus": "¹⁷O of atom 120", "is": "the most changed O within 4 Å", "neighbours_(and_how_many_O_each_metal_has)": "Zn at 1.97 Å (4 O), Zn at 2.00 Å (4 O), In at 2.08 Å (5 O), In at 2.37 Å (5 O)", "from_the_defect_Å": 2.54, "in_the_perfect_film": "Zn at 1.98 Å (4 O), Zn at 2.07 Å (4 O), In at 2.10 Å (5 O), In at 2.29 Å (6 O)", "moved_from_there_Å": 0.26, "in_the_perfect_film_in_r²SCAN": {"C_Q_MHz": 3.18, "η": 0.57}, "C_Q_MHz": {"r²SCAN": -3.39, "LAK": -3.27, "HSE06": -3.56}, "η": {"r²SCAN": 0.64, "LAK": 0.61, "HSE06": 0.65}}, {"nucleus": "⁶⁷Zn of atom 24", "is": "the nearest metal to an H on metal", "neighbours": "O at 1.95, 1.97 and 2.07 Å; H at 1.71 Å; nearest metal Zn at 2.94 Å", "from_the_defect_Å": 1.71, "in_the_perfect_film": "O at 1.95, 1.97, 2.02 and 2.14 Å; nearest metal Zn at 2.97 Å", "moved_from_there_Å": 0.17, "in_the_perfect_film_in_r²SCAN": {"C_Q_MHz": 20.7, "η": 0.71}, "C_Q_MHz": {"r²SCAN": -20.8, "LAK": -21.0, "HSE06": -21.7}, "η": {"r²SCAN": 0.9, "LAK": 0.89, "HSE06": 0.87}}, {"nucleus": "¹¹⁵In of atom 17", "is": "the nearest metal to an H on metal", "neighbours": "O at 2.06, 2.14, 2.22 and 2.28 Å; H at 1.77 Å; nearest metal Zn at 3.04 Å", "from_the_defect_Å": 1.77, "in_the_perfect_film": "O at 2.08, 2.11, 2.13, 2.18 and 2.19 Å; nearest metal Zn at 3.04 Å", "moved_from_there_Å": 0.09, "in_the_perfect_film_in_r²SCAN": {"C_Q_MHz": 228, "η": 0.43}, "C_Q_MHz": {"r²SCAN": -283, "LAK": -282, "HSE06": -293}, "η": {"r²SCAN": 0.68, "LAK": 0.67, "HSE06": 0.69}}], "other_atoms_within_4_Å": {"columns": "the atom (and its neighbours), its distance from the defect in Å, C_Q in MHz in the perfect film in r²SCAN, the same here in r²SCAN, LAK and HSE06, and η here in r²SCAN", "rows": ["In 6 (5 O and 1 H, was 6 O) 1.80 -233 -310 -311 -322 0.52", "In 8 (5 O and 1 H, was 6 O) 2.08 265 208 207 218 0.32", "O 136 (InZn3) 2.46 1.92 1.72 1.65 1.75 0.70", "O 132 (In2Zn2) 2.47 -1.93 2.96 2.82 2.99 0.76", "O 78 (InZn3) 2.51 3.14 3.91 3.75 4.01 0.17", "O 80 (InZn3) 2.63 -2.17 2.57 2.48 2.61 0.70", "O 143 (InZn3) 2.65 3.15 2.70 2.62 2.75 0.64", "O 140 (InZn3) 2.66 3.15 3.67 3.39 3.85 0.54", "O 119 (In3Zn, was In3Zn2) 2.68 1.81 5.15 4.83 5.43 0.47", "In 1 (5 O) 2.78 246 205 202 215 0.89", "Zn 71 (4 O) 2.85 -20.6 -19.8 -20.2 -20.7 0.94", "O 74 (InZn3) 2.92 -3.25 2.50 2.41 2.58 0.81", "Zn 18 (4 O) 2.97 13.8 13.6 14.1 13.9 0.81", "Zn 64 (4 O) 2.98 16.6 13.5 13.9 13.7 0.57", "O 111 (InZn2, was InZn3) 3.04 4.44 4.89 4.68 5.04 0.49", "O 98 (In3Zn) 3.17 -1.78 -1.58 -1.46 -1.70 0.70", "O 142 (InZn3) 3.20 2.77 2.20 2.19 2.23 0.42", "Zn 54 (4 O, was 5 O) 3.37 13.9 18.2 18.6 18.5 0.37", "Zn 39 (4 O) 3.43 -10.9 7.8 7.9 7.9 0.09", "Zn 49 (4 O) 3.62 17.0 -17.9 -18.2 -18.9 0.56", "Zn 48 (4 O) 3.66 -24.8 -24.4 -24.8 -25.5 0.57", "O 106 (InZn3) 3.73 -2.96 -3.25 -3.13 -3.37 0.62", "O 134 (In3Zn) 3.86 -4.16 -4.04 -3.88 -4.25 0.75", "O 113 (InZn3) 3.96 -2.39 -2.47 -2.31 -2.63 0.71", "Zn 29 (4 O) 3.99 -11.2 -11.2 -11.4 -11.8 0.53"]}, "run_times": ["r²SCAN ground state, with core levels and field gradients, in VASP, 2 runs (153 to 154 atoms): 464 to 555 s each on 16 vCPUs (AMD EPYC).", "LAK ground state, with core levels and field gradients, in VASP (154 atoms): 526 s on 16 vCPUs (AMD EPYC).", "HSE06 ground state, with core levels and field gradients, in VASP (154 atoms): 2,459 s on 16 vCPUs (Intel Xeon)."]}